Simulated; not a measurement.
{"formula": "BaPt4Sn2", "space_group": "I4/mcm", "property": "Bader charges", "method": {"name": "r²SCAN, with Bader's analysis of the density", "program": "our DFT code", "known_error": "In our tests on over 100 crystals, our DFT code's and VASP's mean charges of an element differed by 0.01 e in the median, and by about 0.3 e at most, in perchlorates, where our DFT code's match a calculation with all the electrons."}, "notes": ["A Bader charge is not an oxidation state: in a salt it's usually smaller, and in an alloy it also counts how the atoms share the space.", "Our own script averages the atoms' charges, and gives any maximum of the density on a bond between two like atoms of a non-metal or metalloid to those atoms.", "Electrons between the atoms, as in an electride, count as an atom's unless the density has a maximum there.", "The values leave out spin–orbit coupling."], "structure": {"cell": {"a": 8.403, "c": 8.382}, "sites": [["Ba", "4a", 0, 0, 0.25], ["Pt", "16l", 0.1479, 0.6479, 0.1629], ["Sn", "8h", 0.3518, 0.8518, 0]], "relaxed_in": "r²SCAN", "starting_structure": "a calculated one from the Alexandria database"}, "values": {"mean_charges_e": {"Ba": 1.31, "Pt": -0.74, "Sn": 0.83}, "mean_basin_volumes_Å3": {"Ba": 25.1, "Pt": 21.4, "Sn": 18.6}}, "ground_state": {"method": "r²SCAN", "program": "our DFT code", "energy_above_hull_meV_per_atom": 90, "magnetic_order": "none"}, "run_times": {"this_property": ["Our DFT code, r²SCAN single point with Bader charges (14 atoms, 7×7×7 k-mesh): 47 s on 4 vCPUs (Intel Xeon)."]}}